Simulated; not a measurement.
{"formula": "TlYSn2Br8", "space_group": "P2/m", "property": "Mössbauer parameters", "of": {"nucleus": "119Sn"}, "method": {"name": "r²SCAN+rVV10", "program": "dft", "known_error": "In our tests its isomer shifts missed 27 measured ones by 0.12 mm/s on average, and its splittings were typically a quarter off, and too large for tin(II)."}, "notes": ["The parameters are for atoms at rest. Velocities are for the γ ray of 23.87 keV. The splitting has the sign of eQVzz, for the excited level's tabulated quadrupole moment Q of −132 mb (Stone, IAEA, INDC(NDS)-0833, 2021).", "The isomer shift is against CaSnO₃ or SnO₂, from the density at the nucleus by a straight line that is fitted to the measured shifts of 27 sites. How well it ranks similar crystals hasn't been tested.", "Spin–orbit coupling is left out, which can move the gradients at and beside Tl and Sn. In our tests it moved some heavy elements' by next to nothing, and Bi's in Bi₂Se₃ by over half.", "The remaining notes are on the crystal's structure and ground state.", "The gap of a halide in r²SCAN+rVV10 is typically 25 to 35% too narrow, by our tests."], "structure": {"cell": {"a": 6.704, "b": 8.906, "c": 7.079, "beta": 91.08}, "sites": [["Tl", "1a", 0, 0, 0], ["Y", "1b", 0, 0.5, 0], ["Sn", "2l", 0.5, 0.2489, 0.5], ["Br", "2m", 0.2618, 0, 0.6228], ["Br", "2n", 0.2256, 0.5, 0.6691], ["Br", "4o", 0.2559, 0.2797, 0.1473]], "relaxed_in": "r²SCAN+rVV10", "starting_structure": "a calculated one from the Alexandria database"}, "values": {"sites": {"Sn": {"isomer_shift_mm_per_s": 4.19, "quadrupole_splitting_mm_per_s": 0.34, "Vzz_1e21_V_per_m2": -3.99, "asymmetry": 0.4, "Vzz_axis": "along b"}}}, "ground_state": {"method": "r²SCAN+rVV10", "program": "dft", "energy_above_hull_meV_per_atom": 69, "magnetic_order": "none"}, "notes_on_the_results": {"notes": ["By Löwdin's projections, Sn's valence shell holds 1.95 s and 1.40 p electrons, of which the p orbital along the axis of Vzz holds 0.49 electrons, and the two across it 0.45 each on average. These counts move charge from anions to cations, so they compare only between sites with like neighbours, and to about 0.03 electron. In our tests an imbalance of under 0.2 electron followed the gradient poorly. In a few test crystals an s electron was worth about +3.6 mm/s of shift, and a p electron −0.4."]}, "run_times": {"this_property": ["r²SCAN+rVV10 single point with electric field gradients (12 atoms, 96 k-points): 14 s on 16 vCPUs (Intel Xeon).", "r²SCAN+rVV10 single point (12 atoms, 96 k-points): 16 s on 16 vCPUs (Intel Xeon).", "Together these used 8.0 vCPU-minutes."]}}